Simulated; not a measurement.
{"formula": "Ti6Sn5", "space_group": "P6_3/mmc", "property": "phonon spectrum", "method": {"name": "harmonic phonons by finite displacements in r²SCAN", "program": "The DFT code for the forces and phonopy 4.13 for the interpolation, with our own scripts for the force constants and sums", "known_error": "Our tests against measurement had no spectrum whose electrons changed their state."}, "notes": ["Those differ slightly, which adds to the error of any difference between the runs, and can by itself fail a check.", "The values leave out spin–orbit coupling."], "caution": "Some of these results are doubtful; see the notes after them.", "values": {"has_imaginary_modes": null, "highest_frequency_cm-1": null, "mean_frequency_cm-1": null, "zero_point_energy_meV_per_atom": null, "vibrational_entropy_J_per_K_mol_atoms": null, "isochoric_heat_capacity_J_per_K_mol_atoms": null}, "structure": {"cell": {"a": 9.265, "c": 5.699}, "sites": [["Ti", "6g", 0.5, 0, 0], ["Ti", "6h", 0.1561, 0.3122, 0.25], ["Sn", "2a", 0, 0, 0], ["Sn", "2c", "1/3", "2/3", 0.25], ["Sn", "6h", 0.7954, 0.5908, 0.25]], "relaxed_in": "r²SCAN", "starting_structure": "a measured one from the Crystallography Open Database"}, "ground_state": {"method": "r²SCAN", "program": "dft", "energy_above_hull_meV_per_atom": 0, "magnetic_order": "antiferromagnetic", "kind_of_order_is_decided_in_this_method": false}, "notes_on_the_results": {"notes": ["The spectrum isn't settled, since shifts of the atoms by about 0.003 Å changed the energy or the moments by more than harmonic forces allow.", "So the following numbers, which the forces give all the same, don't count as values. They may be far off, and show neither that the crystal is stable nor that it would distort. They were found by frozen waves at 6 distinct wavevectors, interpolated by phonopy from a superlattice that is at least 11 Å across. Its magnetic state has less symmetry than its space group, as has any distortion that comes with it, which can split modes, and where it makes two kinds of one named point, the softer is listed. The lowest mode is 153i cm⁻¹ at M.", "At Γ the optical modes are at 64, 65, 69, 71, 71, 72, 84, 85, 86, 97, 98, 102, 103, 110, 111, 112, 118, 118, 119, 121 (×2), 126, 130, 130, 151, 152, 153, 155, 157, 157, 168, 179, 181, 184, 184, 196, 202, 203, 205, 205, 206, 207, 211, 212, 218, 222, 222, 225, 228, 230, 236, 236, 244, 246, 265, 265, 267, 279, 288, 288, 296, 297 and 298 cm⁻¹. The whole spectrum's top is 301 cm⁻¹.", "On the zone's boundary, where a wave doubles the cell, the lowest mode at each point is 153i cm⁻¹ at M, 65 cm⁻¹ at A and 66 cm⁻¹ at L.", "With every imaginary mode, which is 0.3% of all, taken as a real one of the same size, the sums over the zone give a mean frequency of 168 cm⁻¹, a zero-point energy of 31.2 meV per atom, and at 298 K an entropy of 33.4 and a heat capacity of 23.4 J/(K·mol of atoms).", "The remaining notes are on the crystal's structure and ground state.", "Learned potentials relaxed some other structures of this formula and put them higher, and DFT didn't calculate them, so one may still be lower.", "The magnetic order is undecided, since the lowest states are too close to rank with confidence. DFT often gives a metal weak moments that the real one lacks, so this one's may not be real."]}, "run_times": {"this_property": ["r²SCAN single point, 160 runs (spin-polarised): from 2.3 min (44 atoms, 48 k-points) to 18 min (88 atoms, 24 k-points) on 16 vCPUs, summing to 18 h.", "r²SCAN single point, 10 runs (spin-polarised): from 10 min (44 atoms, 48 k-points) to 1.7 h (88 atoms, 24 k-points) on 16 vCPUs (AMD EPYC), summing to 4.7 h.", "r²SCAN single point, 6 runs (44 atoms, 48 k-points, spin-polarised): 17 to 93 min each on 32 vCPUs (Intel Xeon), summing to 4.5 h.", "phonopy, phonon spectrum and thermal properties from given force constants (22 atoms): 2 s on 4 vCPUs (AMD EPYC).", "Together these used 510 vCPU-hours."]}}